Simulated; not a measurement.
{"formula": "Nb2VTe4Se2", "space_group": "P3m1", "property": "band gap", "method": {"name": "HSE06, without phonons or spin–orbit coupling", "program": "dft", "known_error": "In our tests HSE06 left no gap in two magnets that are measured to have one of about 1 eV or more."}, "notes": ["The calculation keeps the crystal's symmetry, so it could miss a gap that needs orbitals or charges to order, or atoms to pair.", "Spin–orbit coupling, which is left out, can open a gap in a partly filled 4d or 5d shell.", "The remaining notes are on the crystal's structure and ground state.", "Without a U, r²SCAN+rVV10 can turn an insulating sulfide or selenide with moments into a metal, as r²SCAN did GaV₄S₈ in our tests, though most such metals had no gap in HSE06 either.", "r²SCAN+rVV10 can give a metal moments that are too large, or that the real one lacks, and can choose the wrong order."], "caution": "The crystal's structure or ground state is in some doubt; see the notes after the results.", "values": {"band_gap_eV": 0.0}, "structure": {"cell": {"a": 3.597, "c": 20.79}, "sites": [["Nb", "1a", 0, 0, 0], ["Nb", "1b", "1/3", "2/3", 0.3426], ["V", "1a", 0, 0, 0.6577], ["Te", "1a", 0, 0, 0.2528], ["Te", "1a", 0, 0, 0.4321], ["Te", "1b", "1/3", "2/3", 0.0898], ["Te", "1b", "1/3", "2/3", 0.9106], ["Se", "1b", "1/3", "2/3", 0.585], ["Se", "1b", "1/3", "2/3", 0.7302]], "relaxed_in": "r²SCAN+rVV10", "starting_structure": "a calculated one from the Alexandria database"}, "ground_state": {"method": "r²SCAN+rVV10", "program": "dft", "energy_above_hull_meV_per_atom": 141, "band_gap_eV": 0.0, "band_gap_with_spin_orbit_eV": 0.0, "magnetic_order": "ferromagnetic", "kind_of_order_is_decided_in_this_method": false}, "notes_on_the_results": {"notes": ["It isn't counted as a half-metal in HSE06: the minority spin has a gap of 0.10 eV, but the Fermi level lies at or beyond its lower edge.", "The remaining notes are on the crystal's structure and ground state.", "The magnetic order is undecided, since the lowest states are too close to rank with confidence."]}, "run_times": {"this_property": ["HSE06 single point with band energies (9 atoms, 144 k-points, bands at 8 k-points, spin-polarised): 3.6 min on 16 vCPUs (AMD EPYC).", "HSE06 single point with band energies (9 atoms, 144 k-points, bands at 8 k-points, spin-polarised): 2.4 min on 32 vCPUs (AMD EPYC).", "PBEsol+U single point, 2 runs (9 atoms, 16 k-points, spin-polarised): 49 to 91 s each on 4 vCPUs (Intel Xeon).", "PBEsol+U search for the lowest filling of the orbitals (9 atoms, 16 k-points, spin-polarised, light settings): 5.2 min on 4 vCPUs (Intel Xeon).", "PBEsol+U single point, 4 runs (9 atoms, 16 k-points, spin-polarised): 19 s to 2.2 min each on 4 vCPUs (Intel Xeon), summing to 5.0 min.", "Together these used 3.1 vCPU-hours."]}}